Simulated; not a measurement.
{"formula": "MgRuGa5", "space_group": "P4/mmm", "property": "relaxed structure and formation energy", "method": {"name": "r²SCAN", "program": "dft", "known_error": "On alloys and other crystals with few anions or none in our tests, it missed measured formation enthalpies by 0.05 eV per atom and volumes by 1.5% on average. Its competing phases and elements may have used any of our builds. Put on one zero, their energies agreed within 0.13 meV per atom in nine of ten, but about one magnetic run in fifty ended in another state."}, "notes": ["The hull is built from a list of measured and predicted phases of these elements, in the same method. Most of those were relaxed by a learned potential and then loosely by DFT, which in a few left the potential's cell as it was.", "In our tests the cohesive energies of 22 transition metals missed by 0.4 eV per atom on average, and a compound carries its elements' errors in proportion.", "The states at the Fermi level are averaged over about 0.1 eV.", "A label such as Ga1 counts that element's sites, in the structure's order.", "The formation energy is relative to hcp Mg, hcp Ru and α-Ga.", "Our list of phases has no other structure of this formula, so none was compared."], "structure": {"cell": {"a": 4.487, "c": 5.854}, "sites": [["Mg", "1a", 0, 0, 0], ["Ru", "1b", 0, 0, 0.5], ["Ga", "1c", 0.5, 0.5, 0], ["Ga", "4i", 0, 0.5, 0.2839]], "relaxed_in": "r²SCAN", "before_relaxation": {"source": "a calculated one from the Alexandria database", "space_group": "P4/mmm", "cell": {"a": 4.58, "c": 5.819}, "sites": [["Mg", "1a", 0, 0, 0], ["Ru", "1b", 0, 0, 0.5], ["Ga", "1c", 0.5, 0.5, 0], ["Ga", "4i", 0, 0.5, 0.2801]]}}, "values": {"formation_energy_eV_per_atom": -0.183, "energy_above_hull_meV_per_atom": 108, "cohesive_energy_eV_per_atom": 3.35, "band_gap_eV": 0.0, "states_at_fermi_level_per_eV_per_atom": 0.28, "unenhanced_sommerfeld_coefficient_mJ_per_K2_per_mol_of_atoms": 0.66, "density_g_per_cm3": 6.68, "volume_Å3_per_atom": 16.84, "magnetic_order": "none", "dimensions_of_bonding": 3, "is_polar": false, "nearest_neighbours_Å": {"Ga–Ga": 2.53, "Ru–Ga": 2.58, "Mg–Ga": 2.79}, "neighbours": {"Mg": "12 Ga (8 at 2.79 and 4 at 3.17 Å) and 2 Ru at 2.93 Å", "Ru": "8 Ga at 2.58 Å and 2 Mg at 2.93 Å", "Ga1": "8 Ga at 2.79 Å and 4 Mg at 3.17 Å [distorted cuboctahedron]", "Ga2": "7 Ga (1 at 2.53, 2 at 2.79 and 4 at 3.17 Å), 2 Ru at 2.58 Å and 2 Mg at 2.79 Å"}, "lowest_mixture_of_other_formulas": [{"formula": "RuGa3", "space_group": "P4_2/mnm", "share_of_atoms": 0.571, "formation_energy_eV_per_atom": -0.398, "structure_is_from": "the Materials Project"}, {"formula": "MgGa2", "space_group": "P6_3/mmc", "share_of_atoms": 0.429, "formation_energy_eV_per_atom": -0.149, "structure_is_from": "the Materials Project"}], "energy_above_that_mixture_meV_per_atom": 108}, "notes_on_the_results": {"notes": ["DFT reaches this structure both by itself and after a learned potential has taken the relaxation's first steps. No distortion of lower symmetry was looked for, except any that an order of spins or orbitals brings, so the crystal may be unstable against one.", "No lower state came from starting with parallel or opposed spins."]}, "run_times": {"relaxation_and_ground_state": ["The learned potential PET-MAD, first guess at the structure, which DFT may not use (7 atoms): 13 s on 4 vCPUs (AMD EPYC).", "r²SCAN single point, 10 runs: from 7 s (7 atoms, 256 k-points, light settings) to 20 s (14 atoms, 128 k-points, spin-polarised, light settings) on 4 vCPUs, summing to 2.0 min.", "r²SCAN relaxation, 3 runs (7 atoms): from 9 s (108 k-points, 4 steps) to 18 s (288 k-points, 6 steps) on 4 vCPUs, summing to 43 s.", "r²SCAN relaxation (7 atoms, 768 k-points, 5 steps): 10 s on 16 vCPUs (AMD EPYC).", "r²SCAN single point with band energies (7 atoms, 360 k-points, bands at 186 k-points): 18 s on 4 vCPUs (AMD EPYC).", "Together these used 16 vCPU-minutes."]}}